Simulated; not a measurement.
{"formula": "Ti4In2BN", "space_group": "P-3m1", "property": "electric field gradients and quadrupole couplings", "method": {"name": "r²SCAN", "program": "dft", "known_error": "In our tests on 74 crystals, 83 quadrupole couplings of various elements lay typically 10% from the measured ones, and within 25% four times in five, though small ones can be far off."}, "notes": ["The gradients are for atoms at rest. Vzz is the tensor's principal value of largest size. A coupling is the size of eQVzz/h, for the isotope's tabulated quadrupole moment Q (Stone, IAEA, INDC(NDS)-0833, 2021). A site's number counts its element's sites in the structure's order.", "Spin–orbit coupling is left out, which can move the gradients at and beside In. In our tests it moved some heavy elements' by next to nothing, and Bi's in Bi₂Se₃ by over half."], "caution": "Some of these results are doubtful; see the notes after them.", "values": {"sites": {"Ti1": {"Vzz_1e21_V_per_m2": 3.06, "asymmetry": 0.0, "isotope": "49Ti", "quadrupole_coupling_size_MHz": 18.3, "highest_NQR_line_MHz": 3.92}, "Ti2": {"Vzz_1e21_V_per_m2": 1.65, "asymmetry": 0.0, "isotope": "49Ti", "quadrupole_coupling_size_MHz": 9.85, "highest_NQR_line_MHz": 2.11}, "In": {"Vzz_1e21_V_per_m2": -24.1, "asymmetry": 0.0, "Vzz_axis": "along c", "isotope": "115In", "quadrupole_coupling_size_MHz": 450, "highest_NQR_line_MHz": 75.0}, "B": {"Vzz_1e21_V_per_m2": 0.13, "asymmetry": 0.0, "isotope": "11B", "quadrupole_coupling_size_MHz": 0.124, "highest_NQR_line_MHz": 0.062}, "N": {"Vzz_1e21_V_per_m2": -0.44, "asymmetry": 0.0, "isotope": "14N", "quadrupole_coupling_size_MHz": 0.217, "highest_NQR_line_MHz": 0.163}}}, "structure": {"cell": {"a": 3.156, "c": 14.138}, "sites": [["Ti", "2d", "1/3", "2/3", 0.0838], ["Ti", "2d", "1/3", "2/3", 0.4248], ["In", "2d", "1/3", "2/3", 0.7445], ["B", "1a", 0, 0, 0], ["N", "1b", 0, 0, 0.5]], "relaxed_in": "r²SCAN", "starting_structure": "a calculated one from the Open Quantum Materials Database"}, "ground_state": {"method": "r²SCAN", "program": "dft", "energy_above_hull_meV_per_atom": 67, "magnetic_order": "none"}, "notes_on_the_results": {"notes": ["By Löwdin's projections, In's p orbital along the axis of Vzz holds 1.08 electrons, and the two across it 0.66 each on average. These counts move charge from anions to cations, so they compare only between sites with like neighbours, and to about 0.03 electron. In our tests such counts followed large changes of a gradient, but not always those of about 10%.", "At Ti1, Ti2, B and N, a coarser mesh of k-points may change the gradient by up to a quarter, or by 0.04 × 10²¹ V/m² where it is small."]}, "run_times": {"this_property": ["r²SCAN single point with electric field gradients, 2 runs (8 atoms): 9 s (2,000 k-points) and 15 s (3,528 k-points) on 16 vCPUs (AMD EPYC).", "r²SCAN single point (8 atoms, 972 k-points): 20 s on 4 vCPUs (AMD EPYC).", "Together these used 7.7 vCPU-minutes."]}}